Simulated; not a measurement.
{"series": "Al0.75Sc0.25N with 3n O on anion sites and n cation vacancies, in a cell of 48 formula units, stress-free", "what_changes": "the number n", "about": "These values are gathered from the members' own records, and the series may have further members that aren't given here. A pair of members is compared in the methods that have both. The methods disagree on it if two put it in opposite orders, each by more than any stated margin, and it's otherwise too close to tell if one is within that margin. Signs are counted likewise. A percentage is null where the mean size is within the margin. Agreement between methods doesn't show that they're right.", "quantities": [{"quantity": "the rock salt phase's energy over the wurtzite phase's, in meV per formula unit", "methods_and_checks": ["DFT, from structures that the learned potential PET-MAD proposed. Each semilocal functional has its own relaxations, and any other method is a single point on those of r²SCAN+rVV10. Rock salt's cations are always quasi-random. The nearest checks against measurements follow, for r²SCAN+rVV10. The dopant's share past which rock salt is lower than wurtzite, against where it first appears in films: 33% off on 4 values (mark 25%). This missed our marks. It's 49% against 35 to 40% in AlScN, 37% against 58% in ZnMgO, and 19% against 30% in AlCrN."], "members": [{"member": "n = 0 (Al36Sc12N48)", "r²SCAN+rVV10": 157.7, "r²SCAN": 202.4, "PBEsol": 74.5, "LDA": 53.4, "HSE06": 160.3}, {"member": "n = 1 (Al35Sc12N45O3)", "r²SCAN+rVV10": 154.0, "r²SCAN": 198.8, "PBEsol": 75.5, "LDA": 52.1, "HSE06": 162.9}, {"member": "n = 2 (Al34Sc12N42O6)", "r²SCAN+rVV10": 132.8, "r²SCAN": 177.0, "PBEsol": 60.1, "LDA": 35.5, "HSE06": 145.5}], "agreement": {"margin": 2.0, "all methods": {"on_each_member's_sign": {"agree": 3, "disagree": 0}, "on_each_pair's_order": {"agree": 2, "disagree": 1}}, "r²SCAN against r²SCAN+rVV10": {"on_each_member's_sign": {"agree": 3, "disagree": 0}, "on_each_pair's_order": {"agree": 3, "disagree": 0}, "mean_difference": 44.6, "mean_absolute_difference_as_percent_of_the_mean_size": 30.1, "mean_absolute_difference_in_changes_between_members_as_percent_of_their_mean_size": 2.4}, "PBEsol against r²SCAN+rVV10": {"on_each_member's_sign": {"agree": 3, "disagree": 0}, "on_each_pair's_order": {"agree": 2, "disagree": 0, "too_close_to_tell": 1}, "mean_difference": -78.1, "mean_absolute_difference_as_percent_of_the_mean_size": 52.7, "mean_absolute_difference_in_changes_between_members_as_percent_of_their_mean_size": 42.2}, "LDA against r²SCAN+rVV10": {"on_each_member's_sign": {"agree": 3, "disagree": 0}, "on_each_pair's_order": {"agree": 2, "disagree": 0, "too_close_to_tell": 1}, "mean_difference": -101.0, "mean_absolute_difference_as_percent_of_the_mean_size": 68.3, "mean_absolute_difference_in_changes_between_members_as_percent_of_their_mean_size": 28.1}, "HSE06 against r²SCAN+rVV10": {"on_each_member's_sign": {"agree": 3, "disagree": 0}, "on_each_pair's_order": {"agree": 2, "disagree": 1}, "mean_difference": 8.07, "mean_absolute_difference_as_percent_of_the_mean_size": 5.4, "mean_absolute_difference_in_changes_between_members_as_percent_of_their_mean_size": 40.6}}}, {"quantity": "the wurtzite phase's gap, in eV", "methods_and_checks": ["DFT, from structures that the learned potential PET-MAD proposed. Each semilocal functional has its own relaxations, and any other method is a single point on those of r²SCAN+rVV10. The gap counts a defect's level. The nearest checks against measurements follow. The HSE06 gap, against AlScN, AlBN, AlYN and ZnMgO films: 12% off on 13 values (mark 10%); the changes are 39% off; 7 of 8 go the right way. This missed our marks."], "members": [{"member": "n = 0 (Al36Sc12N48)", "r²SCAN+rVV10": 3.93, "r²SCAN": 3.97, "PBEsol": 3.43, "LDA": 3.4, "HSE06": 4.81}, {"member": "n = 1 (Al35Sc12N45O3)", "r²SCAN+rVV10": 3.73, "r²SCAN": 3.74, "PBEsol": 3.26, "LDA": 3.24, "HSE06": 4.62}, {"member": "n = 2 (Al34Sc12N42O6)", "r²SCAN+rVV10": 3.24, "r²SCAN": 3.26, "PBEsol": 2.84, "LDA": 2.82, "HSE06": 4.16}], "agreement": {"margin": 0.03, "all methods": {"on_each_member's_sign": {"agree": 3, "disagree": 0}, "on_each_pair's_order": {"agree": 3, "disagree": 0}}, "r²SCAN against r²SCAN+rVV10": {"on_each_member's_sign": {"agree": 3, "disagree": 0}, "on_each_pair's_order": {"agree": 3, "disagree": 0}, "mean_difference": 0.0233, "mean_absolute_difference_as_percent_of_the_mean_size": 0.6, "mean_absolute_difference_in_changes_between_members_as_percent_of_their_mean_size": 4.3}, "PBEsol against r²SCAN+rVV10": {"on_each_member's_sign": {"agree": 3, "disagree": 0}, "on_each_pair's_order": {"agree": 3, "disagree": 0}, "mean_difference": -0.457, "mean_absolute_difference_as_percent_of_the_mean_size": 12.6, "mean_absolute_difference_in_changes_between_members_as_percent_of_their_mean_size": 14.5}, "LDA against r²SCAN+rVV10": {"on_each_member's_sign": {"agree": 3, "disagree": 0}, "on_each_pair's_order": {"agree": 3, "disagree": 0}, "mean_difference": -0.48, "mean_absolute_difference_as_percent_of_the_mean_size": 13.2, "mean_absolute_difference_in_changes_between_members_as_percent_of_their_mean_size": 15.9}, "HSE06 against r²SCAN+rVV10": {"on_each_member's_sign": {"agree": 3, "disagree": 0}, "on_each_pair's_order": {"agree": 3, "disagree": 0}, "mean_difference": 0.897, "mean_absolute_difference_as_percent_of_the_mean_size": 24.7, "mean_absolute_difference_in_changes_between_members_as_percent_of_their_mean_size": 5.8}}}, {"quantity": "the barrier to uniform reversal by the layered hexagonal structure, in meV per formula unit", "methods_and_checks": ["DFT, from structures that the learned potential PET-MAD proposed. Each semilocal functional has its own relaxations, and any other method is a single point on those of r²SCAN+rVV10. A barrier is its top over the starting state, so it leaves out the larger climb from any lower structure on the way. Barriers have no measured values. The nearest checks against measurements follow, for r²SCAN+rVV10. The steepest slope of a uniform reversal's energy against its polarisation, in stress-free cells, against alloy films' coercive fields: 4.0 times as large on 9 values (mark 50%). This missed our marks. In clamped AlScN it's 6 times. Films switch by nuclei and moving walls. That slope's relative changes, against those of coercive fields: the changes are 39% off; 12 of 14 go the right way. This met our marks."], "members": [{"member": "n = 0 (Al36Sc12N48)", "r²SCAN+rVV10": 117.4, "r²SCAN": 126.8, "PBEsol": 85.4, "LDA": 79.8, "HSE06": 115.3}, {"member": "n = 1 (Al35Sc12N45O3)", "r²SCAN+rVV10": 124.4, "r²SCAN": 134.2, "PBEsol": 92.5, "LDA": 86.4, "HSE06": 124.5}, {"member": "n = 2 (Al34Sc12N42O6)", "r²SCAN+rVV10": 119.6, "r²SCAN": 129.2, "PBEsol": 89.9, "LDA": 83.9, "HSE06": 120.0}], "agreement": {"margin": 2.0, "all methods": {"on_each_member's_sign": {"agree": 3, "disagree": 0}, "on_each_pair's_order": {"agree": 3, "disagree": 0}}, "r²SCAN against r²SCAN+rVV10": {"on_each_member's_sign": {"agree": 3, "disagree": 0}, "on_each_pair's_order": {"agree": 3, "disagree": 0}, "mean_difference": 9.6, "mean_absolute_difference_as_percent_of_the_mean_size": 8.0, "mean_absolute_difference_in_changes_between_members_as_percent_of_their_mean_size": 5.7}, "PBEsol against r²SCAN+rVV10": {"on_each_member's_sign": {"agree": 3, "disagree": 0}, "on_each_pair's_order": {"agree": 3, "disagree": 0}, "mean_difference": -31.2, "mean_absolute_difference_as_percent_of_the_mean_size": 25.9, "mean_absolute_difference_in_changes_between_members_as_percent_of_their_mean_size": 32.9}, "LDA against r²SCAN+rVV10": {"on_each_member's_sign": {"agree": 3, "disagree": 0}, "on_each_pair's_order": {"agree": 3, "disagree": 0}, "mean_difference": -37.1, "mean_absolute_difference_as_percent_of_the_mean_size": 30.8, "mean_absolute_difference_in_changes_between_members_as_percent_of_their_mean_size": 32.9}, "HSE06 against r²SCAN+rVV10": {"on_each_member's_sign": {"agree": 3, "disagree": 0}, "on_each_pair's_order": {"agree": 3, "disagree": 0}, "mean_difference": -0.533, "mean_absolute_difference_as_percent_of_the_mean_size": 0.7, "mean_absolute_difference_in_changes_between_members_as_percent_of_their_mean_size": 35.7}}}, {"quantity": "the barrier on the lowest free path found, in meV per formula unit", "methods_and_checks": ["DFT, from structures that the learned potential PET-MAD proposed. Each semilocal functional has its own relaxations, and any other method is a single point on those of r²SCAN+rVV10. A barrier is its top over the starting state, so it leaves out the larger climb from any lower structure on the way. On a free path the rows of atoms needn't reverse in step, so its barrier depends on the cell's size. The main method is r²SCAN+rVV10. The other methods have only the saddle that is highest in the main one. Barriers have no measured values. The nearest checks against measurements follow, for r²SCAN+rVV10. The steepest slope of a uniform reversal's energy against its polarisation, in stress-free cells, against alloy films' coercive fields: 4.0 times as large on 9 values (mark 50%). This missed our marks. In clamped AlScN it's 6 times. Films switch by nuclei and moving walls. That slope's relative changes, against those of coercive fields: the changes are 39% off; 12 of 14 go the right way. This met our marks."], "members": [{"member": "n = 0 (Al36Sc12N48)", "r²SCAN+rVV10": 75.2, "r²SCAN": 73.2, "PBEsol": 71.4, "LDA": 73.4, "HSE06": 72.3}, {"member": "n = 1 (Al35Sc12N45O3)", "r²SCAN+rVV10": 71.1, "r²SCAN": 69.1, "PBEsol": 67.5, "LDA": 69.5, "HSE06": 68.8}, {"member": "n = 2 (Al34Sc12N42O6)", "r²SCAN+rVV10": 69.4, "r²SCAN": 68.3, "PBEsol": 65.7, "LDA": 67.1, "HSE06": 67.9}], "agreement": {"margin": 2.0, "all methods": {"on_each_member's_sign": {"agree": 3, "disagree": 0}, "on_each_pair's_order": {"agree": 2, "disagree": 0, "too_close_to_tell": 1}}, "r²SCAN against r²SCAN+rVV10": {"on_each_member's_sign": {"agree": 3, "disagree": 0}, "on_each_pair's_order": {"agree": 2, "disagree": 0, "too_close_to_tell": 1}, "mean_difference": -1.7, "mean_absolute_difference_as_percent_of_the_mean_size": 2.4, "mean_absolute_difference_in_changes_between_members_as_percent_of_their_mean_size": 15.5}, "PBEsol against r²SCAN+rVV10": {"on_each_member's_sign": {"agree": 3, "disagree": 0}, "on_each_pair's_order": {"agree": 2, "disagree": 0, "too_close_to_tell": 1}, "mean_difference": -3.7, "mean_absolute_difference_as_percent_of_the_mean_size": 5.1, "mean_absolute_difference_in_changes_between_members_as_percent_of_their_mean_size": 3.4}, "LDA against r²SCAN+rVV10": {"on_each_member's_sign": {"agree": 3, "disagree": 0}, "on_each_pair's_order": {"agree": 2, "disagree": 0, "too_close_to_tell": 1}, "mean_difference": -1.9, "mean_absolute_difference_as_percent_of_the_mean_size": 2.6, "mean_absolute_difference_in_changes_between_members_as_percent_of_their_mean_size": 12.1}, "HSE06 against r²SCAN+rVV10": {"on_each_member's_sign": {"agree": 3, "disagree": 0}, "on_each_pair's_order": {"agree": 2, "disagree": 0, "too_close_to_tell": 1}, "mean_difference": -2.23, "mean_absolute_difference_as_percent_of_the_mean_size": 3.1, "mean_absolute_difference_in_changes_between_members_as_percent_of_their_mean_size": 24.1}}}, {"quantity": "the polarisation that reverses by the layered hexagonal structure, in μC/cm²", "methods_and_checks": ["DFT, from structures that the learned potential PET-MAD proposed. Each semilocal functional has its own relaxations, and any other method is a single point on those of r²SCAN+rVV10. The nearest checks against measurements follow, for r²SCAN+rVV10. The polarisation, against the remanent one of AlScN, AlBN, AlYN, AlGdN, GaScN and ZnMgO films: 7% off on 15 values (mark 10%); the changes are 37% off; 6 of 6 go the right way. This met our marks."], "members": [{"member": "n = 0 (Al36Sc12N48)", "r²SCAN+rVV10": 116.9, "r²SCAN": 117.3, "PBEsol": 115.6, "LDA": 116.6}, {"member": "n = 1 (Al35Sc12N45O3)", "r²SCAN+rVV10": 112.6, "r²SCAN": 112.9, "PBEsol": 111.5, "LDA": 112.6}, {"member": "n = 2 (Al34Sc12N42O6)", "r²SCAN+rVV10": 106.5, "r²SCAN": 106.9, "PBEsol": 105.3, "LDA": 106.3}], "agreement": {"margin": 0.3, "all methods": {"on_each_member's_sign": {"agree": 3, "disagree": 0}, "on_each_pair's_order": {"agree": 3, "disagree": 0}}, "r²SCAN against r²SCAN+rVV10": {"on_each_member's_sign": {"agree": 3, "disagree": 0}, "on_each_pair's_order": {"agree": 3, "disagree": 0}, "mean_difference": 0.367, "mean_absolute_difference_as_percent_of_the_mean_size": 0.3, "mean_absolute_difference_in_changes_between_members_as_percent_of_their_mean_size": 1.0}, "PBEsol against r²SCAN+rVV10": {"on_each_member's_sign": {"agree": 3, "disagree": 0}, "on_each_pair's_order": {"agree": 3, "disagree": 0}, "mean_difference": -1.2, "mean_absolute_difference_as_percent_of_the_mean_size": 1.1, "mean_absolute_difference_in_changes_between_members_as_percent_of_their_mean_size": 1.9}, "LDA against r²SCAN+rVV10": {"on_each_member's_sign": {"agree": 3, "disagree": 0}, "on_each_pair's_order": {"agree": 3, "disagree": 0}, "mean_difference": -0.167, "mean_absolute_difference_as_percent_of_the_mean_size": 0.1, "mean_absolute_difference_in_changes_between_members_as_percent_of_their_mean_size": 2.9}}}]}